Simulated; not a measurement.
{"formula": "Ca2Rh2Ga3", "space_group": "C2/m", "property": "plasma frequency and Fermi velocity", "method": {"name": "r²SCAN", "program": "The DFT code and BoltzTraP2 26.3.1", "known_error": "In our tests on 28 metals, its plasma frequencies missed the measured ones by 13% in the median and were mostly too high, most of all in the magnets Fe and FeSn, at 1.7 and 2.6 times the measured."}, "notes": ["BoltzTraP2 interpolated the bands from 3222 irreducible k-points. The sums over the Fermi surface are at 300 K, without spin–orbit coupling. The plasma frequency is Drude's, unscreened. All electrons are taken to have one mean free path λ, which isn't calculated. Correlations that make electrons heavier are left out."], "values": {"plasma_frequency_eV": 3.63, "rms_fermi_velocity_1e5_m_per_s": 5.31, "resistivity_times_mean_free_path_1e-16_ohm_m2": 21.2, "lowest_plasma_frequency_eV": 2.88, "highest_plasma_frequency_eV": 4.39, "resistivity_times_mean_free_path_along_best_axis_1e-16_ohm_m2": 15.5, "resistivity_times_mean_free_path_along_worst_axis_1e-16_ohm_m2": 32.7}, "structure": {"cell": {"a": 10.449, "b": 3.945, "c": 7.321, "beta": 115.77}, "sites": [["Ca", "4i", 0.359, 0, 0.2327], ["Rh", "4i", 0.3732, 0, 0.7938], ["Ga", "2a", 0, 0, 0], ["Ga", "4i", 0.149, 0, 0.4455]], "relaxed_in": "r²SCAN", "starting_structure": "a calculated one from the Open Quantum Materials Database"}, "ground_state": {"method": "r²SCAN", "program": "dft", "energy_above_hull_meV_per_atom": 16, "magnetic_order": "none"}, "notes_on_the_results": {"notes": ["The plasma frequency is 4.39 eV along b, 3.46 at 4° from the normal to the ab plane and 2.88 at 4° from a, with a root mean square of 3.63. On their own k-mesh, these sums have 0.35 states per eV and atom at the Fermi level.", "The resistivity times λ is 15.5 × 10⁻¹⁶ Ω m² along b, 21.6 at 10° from the normal to the ab plane and 32.7 at 10° from a, with a harmonic mean of 21.2."]}, "run_times": {"this_property": ["r²SCAN single point with band energies, 8 runs (7 atoms, 360 k-points): from 9 s (bands at 144 k-points) to 32 s (bands at 320 k-points) on 16 vCPUs (AMD EPYC), summing to 2.5 min.", "BoltzTraP2, band interpolation and Boltzmann transport, 3 runs (7 atoms, 4 bands): from 6 s (457 irreducible k-points) to 8 s (1,102 irreducible k-points) on 4 vCPUs (Intel Xeon), summing to 21 s.", "BoltzTraP2, band interpolation and Boltzmann transport (7 atoms, 4 bands, 3,222 irreducible k-points): 25 s on 32 vCPUs (Intel Xeon).", "Together these used 54 vCPU-minutes."]}}